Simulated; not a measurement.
{"film": "amorphous Ga–Zn oxide (Ga:Zn = 2:1)", "defect": "one H in an oxygen vacancy", "method": "Plane-wave PAW DFT in VASP 6.6.1, with the potentials In_d, Ga_d_GW, Zn, O and H, at 450 eV, in a periodic amorphous cell of about 72 metal atoms, made self-consistent at the one k-point (¼, ¼, ¼). Each run begins with a rough one in PBEsol, which in a charged cell gives a BRMIX warning, as it starts from neutral atoms. Every run is a single point at a structure that r²SCAN relaxed in our DFT code, in a cell that a learned potential had quenched. A defect's structure is a minimum from a search about one site. It needn't be the lowest there, nor its charge the stable one. The cell has one defect for about 100 O, and a uniform background cancels any charge. Its O are matched to the perfect film's by the least movement, which also names any vacant site, and a distance from the defect is from the nearest of that site and its H. r²SCAN and LAK are meta-GGAs, and HSE06 is a screened hybrid. A quadrupole coupling, as NMR sees it, is C_Q = eQV_zz/h, where V_zz is the largest principal value in size of the electric field gradient at the nucleus, with the atoms at rest and no spin. η is that tensor's asymmetry, from 0 to 1, and near 1 the sign of C_Q means little. Q is 2.85783 for ²H, −25.58 for ¹⁷O, 772 for ¹¹⁵In, 107 for ⁷¹Ga and 122 for ⁶⁷Zn, in mb (Pyykkö, Mol. Phys. 116, 1328, 2018), the last good to 8%. The cores are frozen, so their polarisation is left out. The atoms described are any H, any hydroxyl's O, the nearest metal to any H on metal and, where electrons are trapped, the nearby metal or pair of metals whose spheres gain most s electrons in r²SCAN. Beside an H, those must also match the metals that hold the electrons in our DFT code. If that leaves no O or no metal, the most changed one is added, which is that within 4 Å whose 1s level the defect moves most, up or down. In, Ga and Zn count as bonded to O within 2.65, 2.35 and 2.5 Å, and to H within 2.45, 2.2 and 2.25, and H to O within 1.3.", "film's_making": "The film is modelled by 8 cubic, periodic and stoichiometric cells of 168 atoms, with no surface and no hydrogen of their own. A learned potential cooled each from a melt, at 10 K/ps from 1,900 to 700 K, at no pressure. r²SCAN relaxed the cells to zero pressure, though a cube keeps a shear stress of about 1 GPa, and aged them: it put a vacancy (neutral, and +2) or a proton at each O, or a hydride beside each metal atom, relaxed, undid that and relaxed again, and kept any form that was over 0.04 eV lower with no O–O or metal–metal bond. A wider search can still find lower ones. A sputtered or ALD film isn't made so, and its structure may differ.", "known_errors": "Against PySCF's r²SCAN with all electrons in 11 small molecules, the gradients at In, Ga and Zn were on average 10 to 12% too small with the usual potentials, and 2 to 4% with semicore ones, which free the next s and p shells. With either they were about 4% too small at O, and 3% too large at H. In four cells of amorphous InGaZnO₄, semicore potentials raised In's by 10%, Ga's by 9% and Zn's by 4%. No value here is corrected for that. In five defects' cells with the usual potentials, a cutoff of 600 eV or four k-points moved an element's in r²SCAN by under 1% on average. No larger cell was tried, and no second code has repeated a film.", "lab_check": "Against seven measured couplings of Zn, Ga and O in crystalline oxides and hydroxides, r²SCAN's median miss was 20%, which misses our bar of 15%, LAK's 20% and HSE06's 18%. r²SCAN's were 20 to 26% too small at three Ga, 43% at the one Zn, and up to 17% too large at three O. With semicore potentials, which we tried afterwards, its median miss was 18%. We found none at In or H, or in a film.", "series": "Quadrupole couplings: single H atoms in oxygen vacancies in amorphous Ga–Zn oxide (Ga:Zn = 2:1)", "cell": {"name": "cell 1, site 114", "atoms_with_no_defect": "Ga48 Zn24 O96", "side_Å": 12.83, "film's_density_g/cm³": 5.08}, "charge": "+1", "hydrogen_is": "H on metal", "metals_about_the_vacant_site_in_the_perfect_film": "Ga3", "atoms_within_4_Å_of_the_defect_or_described_below,_by_their_numbers_in_this_cell,_xyz_in_Å": "the vacant site: -0.23 -0.17 -0.05; H 167: 0.00 0.00 0.00; Ga 32: 0.93 -0.70 1.16; Ga 45: -0.39 1.55 -0.97; Ga 20: -1.78 -1.82 0.42; O 86: -0.26 -2.14 1.43; O 159: 1.11 0.88 -2.06; O 84: -2.02 1.76 0.11; O 108: 1.09 0.39 2.57; O 147: -1.67 -2.28 -1.33; O 139: -2.62 -0.55 1.52; O 109: -1.37 1.23 -2.55; O 149: 0.33 3.09 -0.27; O 133: 2.67 -1.27 1.00; O 136: 1.63 -2.48 -1.44; Ga 30: -2.47 1.33 1.87; O 91: 3.01 1.37 -0.12; Zn 58: 0.00 -2.55 -2.42; Ga 27: 2.95 1.07 -1.94; Ga 33: 0.06 0.73 -3.63; O 112: -1.15 2.00 2.95; Zn 60: 2.18 3.02 0.41; O 161: -0.03 -1.14 -3.83; Ga 34: 3.78 0.25 1.09; Zn 63: -0.26 0.50 3.91", "nuclei": [{"nucleus": "²H of atom 167", "is": "an H on metal", "neighbours_(and_how_many_O_each_metal_has)": "Ga at 1.64 Å (3 O), Ga at 1.87 Å (4 O); nearest O at 2.50 and 2.59 Å", "C_Q_MHz": {"r²SCAN": 0.079, "LAK": 0.082, "HSE06": 0.082}, "η": {"r²SCAN": 0.22, "LAK": 0.22, "HSE06": 0.23}}, {"nucleus": "¹⁷O of atom 86", "is": "the most changed O within 4 Å", "neighbours_(and_how_many_O_each_metal_has)": "Ga at 1.85 Å (4 O), Ga at 1.90 Å (3 O), Ga at 1.90 Å (4 O)", "from_the_defect_Å": 2.47, "in_the_perfect_film": "Ga at 1.85 Å (4 O), Ga at 1.90 Å (4 O), Ga at 1.91 Å (4 O)", "moved_from_there_Å": 0.1, "in_the_perfect_film_in_r²SCAN": {"C_Q_MHz": 5.13, "η": 0.2}, "C_Q_MHz": {"r²SCAN": 5.77, "LAK": 5.33, "HSE06": 6.02}, "η": {"r²SCAN": 0.12, "LAK": 0.12, "HSE06": 0.13}}, {"nucleus": "⁷¹Ga of atom 32", "is": "the nearest metal to an H on metal", "neighbours": "O at 1.79, 1.84 and 1.90 Å; H at 1.64 Å; nearest metal Ga at 3.00 Å", "from_the_defect_Å": 1.64, "in_the_perfect_film": "O at 1.79, 1.84, 1.84 and 1.91 Å; nearest metal Ga at 2.77 Å", "moved_from_there_Å": 0.09, "in_the_perfect_film_in_r²SCAN": {"C_Q_MHz": 23.5, "η": 0.52}, "C_Q_MHz": {"r²SCAN": 20.5, "LAK": 20.5, "HSE06": 21.2}, "η": {"r²SCAN": 0.38, "LAK": 0.36, "HSE06": 0.36}}], "other_atoms_within_4_Å": {"columns": "the atom (and its neighbours), its distance from the defect in Å, C_Q in MHz in the perfect film in r²SCAN, the same here in r²SCAN, LAK and HSE06, and η here in r²SCAN", "rows": ["Ga 45 (4 O and 1 H, was 5 O) 1.87 -11.2 23.1 23.3 24.5 0.62", "Ga 20 (4 O) 2.32 -20.0 27.1 27.2 27.8 0.94", "O 159 (Ga3) 2.50 5.57 5.46 5.10 5.67 0.56", "O 84 (Ga3) 2.64 5.56 6.18 5.76 6.38 0.25", "O 108 (Ga2Zn) 2.82 5.86 5.91 5.57 6.07 0.60", "O 147 (Ga2Zn) 2.86 5.66 5.59 5.19 5.76 0.86", "O 139 (Ga3) 2.88 6.11 6.33 5.91 6.54 0.34", "O 109 (Ga3) 3.08 4.94 4.75 4.35 4.98 0.93", "O 149 (Ga2Zn) 3.12 6.05 5.87 5.43 6.11 0.58", "O 133 (Ga3) 3.12 5.63 5.72 5.37 5.91 0.08", "O 136 (GaZn2) 3.27 -4.08 -3.97 -3.76 -4.09 0.77", "Ga 30 (4 O) 3.31 15.7 18.5 18.5 19.3 0.72", "O 91 (Ga2Zn) 3.31 5.25 5.19 4.85 5.37 0.43", "Zn 58 (4 O) 3.36 -16.0 -14.3 -14.3 -14.6 0.59", "Ga 27 (4 O) 3.69 -9.5 -10.6 -10.6 -11.0 0.54", "Ga 33 (5 O, was 4 O) 3.70 -13.1 -15.9 -16.1 -16.7 0.58", "O 112 (Ga2Zn) 3.74 4.52 -4.51 -4.33 -4.63 0.96", "Zn 60 (4 O) 3.75 -10.0 -9.8 -9.9 -10.1 0.04", "O 161 (Ga2Zn) 3.90 6.16 6.06 5.63 6.25 0.23", "Ga 34 (4 O) 3.94 11.2 11.6 11.7 12.2 0.36", "Zn 63 (4 O) 3.95 -28.4 -27.7 -27.8 -29.1 0.75"]}, "run_times": ["r²SCAN ground state, with core levels and field gradients, in VASP, 2 runs (168 atoms): 360 to 550 s each on 16 vCPUs (Intel Xeon).", "LAK ground state, with core levels and field gradients, in VASP (168 atoms): 705 s on 16 vCPUs (AMD EPYC).", "HSE06 ground state, with core levels and field gradients, in VASP (168 atoms): 4,092 s on 16 vCPUs (AMD EPYC)."]}